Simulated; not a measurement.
{"formula": "Na6SrBr8", "space_group": "Fm-3m", "property": "relaxed structure and formation energy", "method": {"name": "r²SCAN+rVV10", "program": "dft"}, "notes": ["A learned potential took the relaxation's first steps, and DFT finished it. No distortion of lower symmetry was looked for, except any that an order of spins or orbitals brings, so the crystal may be unstable against one.", "The hull is built from a list of measured and predicted phases of these elements, in the same method. Most of those were relaxed by a learned potential and then loosely by DFT, which in a few left the potential's cell as it was.", "A label such as Br1 counts that element's sites, in the structure's order.", "The formation energy is relative to bcc Na, fcc Sr (ferromagnetic in r²SCAN+rVV10, unlike the real metal; the moments lower that metal by about 8 meV per Sr atom) and solid Br₂.", "Our list of phases has no other structure of this formula, so none was compared.", "The gap of a halide in r²SCAN+rVV10 is typically 25 to 35% too narrow, by our tests."], "values": {"formation_energy_eV_per_atom": -1.901, "energy_above_hull_meV_per_atom": 24, "cohesive_energy_eV_per_atom": 3.27, "band_gap_eV": 4.98, "gap_is_direct": true, "least_direct_gap_eV": 4.98, "density_g_per_cm3": 3.42, "volume_Å3_per_atom": 28.0, "magnetic_order": "none", "dimensions_of_bonding": 3, "is_polar": false, "nearest_neighbours_Å": {"Na–Br": 2.97, "Sr–Br": 3.0}, "neighbours": {"Na": "6 Br at 2.97 Å [NaBr₆ octahedron]", "Sr": "6 Br at 3.00 Å [SrBr₆ octahedron]", "Br1": "6 Na at 2.97 Å", "Br2": "4 Na at 2.97 Å and 1 Sr at 3.00 Å"}, "lowest_mixture_of_other_formulas": [{"formula": "NaBr", "space_group": "Fm-3m", "share_of_atoms": 0.8, "formation_energy_eV_per_atom": -1.8, "structure_is_from": "the Materials Project"}, {"formula": "SrBr2", "space_group": "P4/n", "share_of_atoms": 0.2, "formation_energy_eV_per_atom": -2.424, "structure_is_from": "the Materials Project"}], "energy_above_that_mixture_meV_per_atom": 24}, "structure": {"cell": {"a": 11.888}, "sites": [["Na", "24d", 0, 0.25, 0.25], ["Sr", "4a", 0, 0, 0], ["Br", "8c", 0.25, 0.25, 0.25], ["Br", "24e", 0.2525, 0, 0]], "relaxed_in": "r²SCAN+rVV10", "before_relaxation": {"source": "a calculated one from the Alexandria database", "space_group": "Fm-3m", "cell": {"a": 12.189}, "sites": [["Na", "24d", 0, 0.25, 0.25], ["Sr", "4a", 0, 0, 0], ["Br", "8c", 0.25, 0.25, 0.25], ["Br", "24e", 0.2485, 0, 0]]}}, "notes_on_the_results": {"notes": ["Through its 6 Br, Na shares edges with 8 Na and 2 Sr, and corners with 6 Na (Na–Br–Na 179 to 180°). Through its 6 Br, Sr shares edges with 12 Na.", "The relaxed crystal is itself among the listed phases, one from Alexandria.", "No moments survive from a start with parallel spins.", "The band gap is direct, at Γ."], "on_the_method": {"known_error": "On compounds with a large volume per atom in our tests, it missed measured formation enthalpies by 0.06 eV per atom and volumes by 1.7% on average. Its competing phases and elements may have used any of our builds. Put on one zero, their energies agreed within 0.13 meV per atom in nine of ten, but about one magnetic run in fifty ended in another state."}}, "run_times": {"relaxation_and_ground_state": ["The learned potential PET-MAD, first guess at the structure, which DFT may not use (15 atoms): 15 s on 4 vCPUs (AMD EPYC).", "r²SCAN+rVV10 single point, 2 runs (15 atoms): 6 s (3×3×3 k-mesh, spin-polarised) and 13 s (5×5×5 k-mesh) on 4 vCPUs.", "r²SCAN+rVV10 relaxation (15 atoms, 3×3×3 k-mesh, 5 steps): 11 s on 4 vCPUs (Intel Xeon 6975P-C).", "r²SCAN+rVV10 single point with band energies, 2 runs (15 atoms, 3×3×3 k-mesh): 10 s (bands at 2 k-points) and 11 s (bands at 22 k-points) on 4 vCPUs.", "Together these used 4.4 vCPU-minutes."]}}